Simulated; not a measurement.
{"formula": "Ni6InTe2", "space_group": "I4mm", "property": "relaxed structure and formation energy", "method": {"name": "r²SCAN", "program": "dft", "known_error": "On magnetic metals in our tests, it missed measured formation enthalpies by 0.08 eV per atom and volumes by 2% on average. Its competing phases and elements may have used any of our builds. Put on one zero, their energies agreed within 0.13 meV per atom in nine of ten, but about one magnetic run in fifty ended in another state."}, "notes": ["A learned potential took the relaxation's first steps, and DFT finished it. No distortion of lower symmetry was looked for, except any that an order of spins or orbitals brings, so the crystal may be unstable against one.", "The values with spin–orbit coupling rest on a further run, with no atom moved and the spins started along c. All the others leave it out.", "The hull is built from a list of measured and predicted phases of these elements, in the same method. Most of those were relaxed by a learned potential and then loosely by DFT, which in a few left the potential's cell as it was.", "In our tests the cohesive energies of 22 transition metals missed by 0.4 eV per atom on average, and a compound carries its elements' errors in proportion.", "The states at the Fermi level are averaged over about 0.1 eV.", "A label such as Ni1 counts that element's sites, in the structure's order.", "Our list of phases has no other structure of this formula, so none was compared."], "caution": "Some of these results are doubtful; see the notes after them.", "structure": {"cell": {"a": 3.761, "c": 19.253}, "sites": [["Ni", "2a", 0, 0, 0], ["Ni", "2a", 0, 0, 0.3064], ["Ni", "4b", 0, 0.5, 0.0938], ["Ni", "4b", 0, 0.5, 0.4042], ["In", "2a", 0, 0, 0.4989], ["Te", "2a", 0, 0, 0.1761], ["Te", "2a", 0, 0, 0.8152]], "relaxed_in": "r²SCAN", "before_relaxation": {"source": "a calculated one, made by putting other elements into a structure from the Materials Project or the Crystallography Open Database and relaxing it with the learned potential PET-OMat", "space_group": "I4mm", "cell": {"a": 3.79, "c": 19.31}, "sites": [["Ni", "2a", 0, 0, 0], ["Ni", "2a", 0, 0, 0.3096], ["Ni", "4b", 0, 0.5, 0.0953], ["Ni", "4b", 0, 0.5, 0.4043], ["In", "2a", 0, 0, 0.4997], ["Te", "2a", 0, 0, 0.1785], ["Te", "2a", 0, 0, 0.8146]]}}, "values": {"formation_energy_eV_per_atom": -0.113, "energy_above_hull_meV_per_atom": 38, "cohesive_energy_eV_per_atom": 3.99, "band_gap_eV": 0.0, "states_at_fermi_level_per_eV_per_atom": 0.53, "unenhanced_sommerfeld_coefficient_mJ_per_K2_per_mol_of_atoms": 1.25, "density_g_per_cm3": 8.81, "volume_Å3_per_atom": 15.13, "magnetic_order": "antiferromagnetic", "kind_of_order_is_decided_in_this_method": false, "net_moment_μB_per_formula_unit": 0.0, "formation_energy_with_spin_orbit_eV_per_atom": -0.109, "band_gap_with_spin_orbit_eV": 0.0, "states_at_fermi_level_with_spin_orbit_per_eV_per_atom": 0.53, "dimensions_of_bonding": 3, "is_polar": true, "nearest_neighbours_Å": {"Ni–Te": 2.46, "Ni–Ni": 2.61, "Ni–In": 2.62}, "neighbours": {"Ni1": "8 Ni (4 at 2.61 and 4 at 2.63 Å) and 4 In at 2.66 Å [cuboctahedron]", "Ni2": "5 Te (1 at 2.51 and 4 at 2.66 Å) and 4 Ni at 2.66 Å", "Ni3": "2 Te at 2.46 Å, 6 Ni (2 at 2.61 and 4 at 2.66 Å) and 2 In at 2.62 Å", "Ni4": "2 Te at 2.54 Å, 2 In at 2.62 Å and 8 Ni (2 at 2.63 and 6 at 2.66 Å)", "In": "12 Ni (8 at 2.62 and 4 at 2.66 Å) [cuboctahedron]", "Te1": "5 Ni (4 at 2.46 and 1 at 2.51 Å)", "Te2": "8 Ni (4 at 2.54 and 4 at 2.66 Å)"}, "shortest_distances_of_other_pairs_Å": {"In–In": 3.76}, "lowest_mixture_of_other_formulas": [{"formula": "Ni", "share_of_atoms": 0.5}, {"formula": "Ni3Te2", "space_group": "R32", "share_of_atoms": 0.278, "formation_energy_eV_per_atom": -0.162, "structure_is_by_analogy": true}, {"formula": "InTe", "space_group": "P6_3/mmc", "share_of_atoms": 0.222, "formation_energy_eV_per_atom": -0.48, "structure_is_by_analogy": true}], "energy_above_that_mixture_meV_per_atom": 38}, "notes_on_the_results": {"notes": ["Through its 5 Te, Ni2 shares edges with 8 Ni, and corners with 16 Ni (Ni–Te–Ni 124 to 173°). Through its 2 Te, Ni3 shares corners with 8 Ni (Ni–Te–Ni 65 to 130°). Through its 2 Te, Ni4 shares edges with 2 Ni, and corners with 10 Ni (Ni–Te–Ni 63 to 124°). That count leaves out In.", "The formation energy is relative to ferromagnetic fcc Ni, tetragonal In and trigonal Te.", "The Ni₃Te₂ in the mixture lies 14 meV per atom below a measured form, which is in space group P2_1/m (COD 1533591).", "The magnetic order is undecided, since the lowest states are too close to rank with confidence. DFT often gives a metal weak moments that the real one lacks, so this one's may not be real."]}, "run_times": {"relaxation_and_ground_state": ["r²SCAN single point, 12 runs: from 12 s (9 atoms, 72 k-points, spin-polarised) to 5.5 min (18 atoms, 128 k-points, spin-polarised, light settings) on 4 vCPUs, summing to 16 min.", "r²SCAN single point, 3 runs (spin-polarised, light settings): from 51 s (18 atoms, 196 k-points) to 98 s (36 atoms, 98 k-points) on 16 vCPUs, summing to 3.6 min.", "r²SCAN single point (36 atoms, 98 k-points, spin-polarised, light settings): 6 s on one H100 GPU.", "r²SCAN relaxation, 2 runs (9 atoms): 30 s (784 k-points, 4 steps) and 37 s (288 k-points, spin-polarised, 6 steps) on 4 vCPUs (AMD EPYC 9R45).", "r²SCAN single point with band energies (18 atoms, 392 k-points, bands at 100 k-points, spin-polarised): 2.5 min on 4 vCPUs (AMD EPYC).", "r²SCAN single point with density of states (18 atoms, 98 k-points, 784-point k-mesh for the density of states, spin-polarised): 1.7 min on 4 vCPUs (AMD EPYC 9R45).", "r²SCAN+SOC single point with density of states (18 atoms, 98 k-points, 784-point k-mesh for the density of states): 37 s on one H100 GPU.", "Together these used 2.4 vCPU-hours and 43 s of an H100."]}}